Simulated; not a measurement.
{"formula": "CoNi2Ga6", "space_group": "P-3m1", "property": "plasma frequency and Fermi velocity", "method": {"name": "r²SCAN", "program": "The DFT code and BoltzTraP2 26.3.1", "known_error": "In our tests on 28 metals, its plasma frequencies missed the measured ones by 13% in the median and were mostly too high, most of all in the magnets Fe and FeSn, at 1.7 and 2.6 times the measured."}, "notes": ["The sums over the Fermi surface are at 300 K, without spin–orbit coupling, averaged over magnetic domains. The plasma frequency is Drude's, unscreened. All electrons are taken to have one mean free path λ, which isn't calculated. Correlations that make electrons heavier are left out.", "These are the figures of the magnetic order that is given, and can change much with that order.", "The remaining notes are on the crystal's structure and ground state.", "r²SCAN puts the magnetic metals Cr, Fe and Co too low in energy beside many of their compounds, so one that has been made can seem unstable, most of all where that element is among its competing phases."], "caution": "Some of these results are doubtful; see the notes after them.", "structure": {"cell": {"a": 3.97, "c": 9.754}, "sites": [["Co", "1a", 0, 0, 0], ["Ni", "2d", "1/3", "2/3", 0.3337], ["Ga", "2c", 0, 0, 0.2474], ["Ga", "2d", "1/3", "2/3", 0.0819], ["Ga", "2d", "1/3", "2/3", 0.5834]], "relaxed_in": "r²SCAN", "starting_structure": "a calculated one from the Alexandria database"}, "values": {"plasma_frequency_eV": 5.92, "rms_fermi_velocity_1e5_m_per_s": 6.48, "resistivity_times_mean_free_path_1e-16_ohm_m2": 9.75, "lowest_plasma_frequency_eV": 5.74, "highest_plasma_frequency_eV": 6.0, "resistivity_times_mean_free_path_along_best_axis_1e-16_ohm_m2": 9.43, "resistivity_times_mean_free_path_along_worst_axis_1e-16_ohm_m2": 10.5}, "ground_state": {"method": "r²SCAN", "program": "dft", "energy_above_hull_meV_per_atom": 86, "magnetic_order": "antiferromagnetic", "kind_of_order_is_decided_in_this_method": false}, "notes_on_the_results": {"notes": ["The plasma frequency is 6.00 eV in the ab plane and 5.74 along c, with a root mean square of 5.92. On their own k-mesh, these sums have 0.47 states per eV and atom at the Fermi level.", "The resistivity times λ is 9.43 × 10⁻¹⁶ Ω m² in the ab plane and 10.5 along c, with a harmonic mean of 9.75.", "A check of the slopes at some points suggests that the interpolation makes the plasma frequency about 5% too low.", "The remaining notes are on the crystal's structure and ground state.", "The magnetic order is undecided, since the lowest states are too close to rank with confidence. Only some starts reach its moments, and DFT often gives such a metal moments that the real one lacks, so this one's may not be real."]}, "run_times": {"this_property": ["r²SCAN single point with band energies, 54 runs (18 atoms, 576 k-points, spin-polarised): from 64 s (bands at 86 k-points) to 5.5 min (bands at 465 k-points) on 16 vCPUs, summing to 2.2 h.", "BoltzTraP2, band interpolation and Boltzmann transport, 4 runs (18 atoms): from 10 s (24 bands, 86 irreducible k-points) to 33 s (26 bands, 1,662 irreducible k-points) on 4 vCPUs (Intel Xeon), summing to 76 s.", "BoltzTraP2, band interpolation and Boltzmann transport, 2 runs (18 atoms, 26 bands): 76 s (5,096 irreducible k-points) and 11 min (13,952 irreducible k-points) on 32 vCPUs (Intel Xeon).", "Together these used 42 vCPU-hours."]}}